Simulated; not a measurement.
{"formula": "LuCuIn", "space_group": "P-62m", "property": "surface energy and work function", "of": {"face": "(1 0 -1 0)", "termination": "half a plane of LuCuIn, with In at 1.65 Å beneath it as cut"}, "method": {"name": "r²SCAN on a slab", "program": "dft", "known_error": "In our r²SCAN tests, work functions were 0.2 eV too low on average and up to 0.7 (37 faces of 16 crystals), and five elements' mean surface energies within 21% of measurement; compounds' are untested."}, "notes": ["The surface stress is rough: in our test on one face of a metal, it went from 0.8 to 1.9 N/m with the mesh and the thickness.", "The cut leaves half of one plane on each side, and a face that ends in a whole plane can have very different values.", "The cut breaks 14.3 Lu–Cu (2.93 to 3.01 Å), 14.3 Lu–In (3.25 Å), 10.7 Cu–In (2.69 to 2.77 Å) and 7.2 In–In (3.30 Å) bonds per nm², for the two new faces together.", "The slab is bare and stoichiometric. A learned potential (PET-OMat) chose its cut and starting positions, from which r²SCAN relaxed it. A reconstruction may have been missed, and no other thickness was tried."], "structure": {"cell": {"a": 7.372, "c": 3.789}, "sites": [["Lu", "3f", 0.4086, 0, 0], ["Cu", "1a", 0, 0, 0], ["Cu", "2d", "1/3", "2/3", 0.5], ["In", "3g", 0.7415, 0, 0.5]], "relaxed_in": "r²SCAN", "starting_structure": "a calculated one from the Open Quantum Materials Database", "slab": {"atoms": 36, "thickness_A": 12.8, "surface_cell": {"a": 3.79, "b": 14.74, "gamma": 90.0}}}, "values": {"surface_energy_J_per_m2": 1.47, "work_function_eV": 4.05, "tensile_surface_stress_averaged_over_directions_N_per_m": 0.9, "outer_atoms_move_out_from_slab_middle_A": {"Cu": -0.18, "Lu": -0.29, "In": 0.16}}, "ground_state": {"method": "r²SCAN", "program": "dft", "energy_above_hull_meV_per_atom": 0, "magnetic_order": "none"}, "notes_on_the_results": {"notes": ["Another cut of this face gives 1.46 J/m², as the mean of its two sides."]}, "run_times": {"this_property": ["The learned potential PET-OMat, first guess at the structure, which DFT may not use (9 atoms): 11 s on 4 vCPUs (AMD EPYC).", "The learned potential PET-OMat, screening and relaxations of candidate slabs, 3 runs (at most 112 atoms): from 31 s (1 face) to 3.4 min (11 faces) on 16 vCPUs, summing to 4.6 min.", "r²SCAN relaxation in a fixed cell, 4 runs (cell with vacuum): from 26 s (27 atoms, 25 k-points, 5 steps) to 1.7 min (36 atoms, 25 k-points, 6 steps) on 16 vCPUs (AMD EPYC), summing to 4.0 min.", "r²SCAN single point, 5 runs: from 27 s (27 atoms, 64 k-points, cell with vacuum) to 71 s (36 atoms, 60 k-points, cell with vacuum) on 16 vCPUs (AMD EPYC), summing to 4.7 min.", "r²SCAN single point, 3 runs (9 atoms): from 38 s (1,152 k-points) to 2.0 min (1,320 k-points) on 4 vCPUs (AMD EPYC), summing to 4.7 min.", "Together these used 3.9 vCPU-hours.", "These runs were for 4 cuts of its faces together."]}}